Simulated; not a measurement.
{"formula": "C10H10BrF6N2P", "space_group": "P2_1/c", "property": "Bader charges", "method": {"name": "r²SCAN+rVV10, with Bader's analysis of the density", "program": "our DFT code", "known_error": "In our tests on over 100 crystals, our DFT code's and VASP's mean charges of an element differed by 0.01 e in the median, and by about 0.3 e at most, in perchlorates, where our DFT code's match a calculation with all the electrons."}, "notes": ["Sites are numbered by element in the order of the structure's list, and are given only where an element's atoms differ by 0.05 e or more.", "A Bader charge is not an oxidation state: in a salt it's usually smaller, and in an alloy it also counts how the atoms share the space.", "Our own script averages the atoms' charges, and gives any maximum of the density on a bond between two like atoms of a non-metal or metalloid to those atoms.", "The remaining notes are on the crystal's structure and ground state.", "In a crystal of molecules, the gap in r²SCAN+rVV10 was typically 35 to 45% narrower than by G₀W₀ in our tests."], "structure": {"cell": {"a": 6.688, "b": 10.445, "c": 9.234, "beta": 91.87}, "sites": [["C", "4e", 0.3249, 0.1967, 0.4815], ["C", "4e", 0.3681, 0.0206, 0.3304], ["C", "4e", 0.3825, 0.684, 0.16], ["C", "4e", 0.4518, 0.5679, 0.2156], ["C", "4e", 0.4964, 0.7497, 0.061], ["H", "4e", 0.2399, 0.7217, 0.1926], ["H", "4e", 0.2294, 0.2421, 0.5588], ["H", "4e", 0.3036, 0.5682, 0.791], ["H", "4e", 0.3669, 0.5142, 0.2927], ["H", "4e", 0.4476, 0.6596, 0.516], ["P", "2a", 0, 0, 0], ["N", "4e", 0.2625, 0.0845, 0.4272], ["Br", "2c", 0, 0, 0.5], ["F", "4e", -0.0029, 0.1062, 0.8726], ["F", "4e", 0.0288, 0.6117, 0.3811], ["F", "4e", 0.241, 0.0149, 0.0184]], "relaxed_in": "r²SCAN+rVV10", "starting_structure": "a measured one from the Crystallography Open Database"}, "values": {"mean_charges_e": {"C": 0.2, "H": 0.12, "P": 3.99, "N": -1.27, "Br": 0.29, "F": -0.83}, "charges_of_unlike_sites_e": {"C1": 0.51, "C2": 0.52, "C3": -0.03, "C4": 0.01, "C5": 0.0}, "mean_basin_volumes_Å3": {"C": 10.8, "H": 5.9, "P": 2.1, "N": 12.4, "Br": 32.0, "F": 14.7}}, "ground_state": {"method": "r²SCAN+rVV10", "program": "our DFT code", "energy_above_hull_meV_per_atom": 221, "magnetic_order": "none"}, "notes_on_the_results": {"notes": ["The basins leave out 3% of the cell, where the density is under 0.001 electrons per bohr³.", "The remaining notes are on the crystal's structure and ground state.", "Its volume ends 6% smaller than in the measured structure from which it began. The calculation leaves out thermal and zero-point expansion."]}, "run_times": {"this_property": ["Our DFT code, r²SCAN+rVV10 single point with Bader charges (60 atoms, 60 k-points): 63 s on 16 vCPUs (Intel Xeon)."]}}